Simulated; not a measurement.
{"formula": "Sr2MgSn", "space_group": "Fm-3m", "property": "relaxed structure and formation energy", "method": {"name": "r²SCAN", "program": "dft", "known_error": "On alloys and other crystals with few anions or none in our tests, it missed measured formation enthalpies by 0.05 eV per atom and volumes by 1.5% on average. Its competing phases and elements may have used any of our builds. Put on one zero, their energies agreed within 0.13 meV per atom in nine of ten, but about one magnetic run in fifty ended in another state."}, "notes": ["A learned potential took the relaxation's first steps, and DFT finished it. No distortion of lower symmetry was looked for, except any that an order of spins or orbitals brings, so the crystal may be unstable against one.", "The values with spin–orbit coupling rest on a further run, with no atom moved. All the others leave it out.", "The hull is built from a list of measured and predicted phases of these elements, in the same method. Most of those were relaxed by a learned potential and then loosely by DFT, which in a few left the potential's cell as it was.", "The formation energy is relative to fcc Sr (ferromagnetic in r²SCAN, unlike the real metal; the moments lower that metal by about 8 meV per Sr atom), hcp Mg and grey Sn.", "Our list of phases has no other structure of this formula, so none was compared.", "r²SCAN puts grey tin, the reference for Sn, about 0.1 eV per atom too far below white tin, the metal (against the real difference in Mehl et al., arXiv:2010.07168). So a metal's formation energy can be about 0.1 eV too high for each Sn atom, as our fit to measured intermetallics also finds, with a wide scatter. That changes its energy above the hull only where elemental Sn is a competing phase."], "caution": "Some of these results are doubtful; see the notes after them.", "structure": {"cell": {"a": 8.135}, "sites": [["Sr", "8c", 0.25, 0.25, 0.25], ["Mg", "4a", 0, 0, 0], ["Sn", "4b", 0.5, 0.5, 0.5]], "relaxed_in": "r²SCAN", "before_relaxation": {"source": "a calculated one from the Alexandria database", "space_group": "Fm-3m", "cell": {"a": 8.146}, "sites": [["Sr", "8c", 0.25, 0.25, 0.25], ["Mg", "4a", 0, 0, 0], ["Sn", "4b", 0.5, 0.5, 0.5]]}}, "values": {"formation_energy_eV_per_atom": -0.453, "energy_above_hull_meV_per_atom": 119, "cohesive_energy_eV_per_atom": 2.59, "band_gap_eV": 0.0, "states_at_fermi_level_per_eV_per_atom": 0.28, "unenhanced_sommerfeld_coefficient_mJ_per_K2_per_mol_of_atoms": 0.66, "density_g_per_cm3": 3.93, "volume_Å3_per_atom": 33.65, "magnetic_order": "none", "formation_energy_with_spin_orbit_eV_per_atom": -0.454, "band_gap_with_spin_orbit_eV": 0.0, "states_at_fermi_level_with_spin_orbit_per_eV_per_atom": 0.27, "dimensions_of_bonding": 3, "is_polar": false, "nearest_neighbours_Å": {"Sr–Mg": 3.52, "Sr–Sn": 3.52}, "neighbours": {"Sr": "4 Sn at 3.52 Å, 4 Mg at 3.52 Å and 6 Sr at 4.07 Å", "Mg": "8 Sr at 3.52 Å [cube]", "Sn": "8 Sr at 3.52 Å [cube]"}, "lowest_mixture_of_other_formulas": [{"formula": "Sr2Sn", "space_group": "Pnma", "share_of_atoms": 0.595, "formation_energy_eV_per_atom": -0.753, "structure_is_from": "the Materials Project"}, {"formula": "Sr6Mg23", "space_group": "Fm-3m", "share_of_atoms": 0.25, "formation_energy_eV_per_atom": -0.082, "structure_is_from": "the Materials Project"}, {"formula": "SrMgSn", "space_group": "Pnma", "share_of_atoms": 0.155, "formation_energy_eV_per_atom": -0.667, "structure_is_from": "the Materials Project"}], "energy_above_that_mixture_meV_per_atom": 119}, "notes_on_the_results": {"notes": ["The states at the Fermi level are averaged over about 0.1 eV. Its bands overlap so little that this average may be what gives it most of them, so they and the Sommerfeld coefficient are only rough.", "No lower state came from starting with parallel or opposed spins. The first, coarse run had moments, which died in the relaxation.", "It has no gap, as the valence and conduction bands overlap, by at least 0.17 eV.", "With spin–orbit coupling it has no gap, as the valence and conduction bands overlap by at least 0.13 eV. Without it there is none, as they overlap by at least 0.17 eV. The two overlaps come from different k-points, so a change in them needn't all be the coupling's."]}, "run_times": {"relaxation_and_ground_state": ["The learned potential PET-MAD, first guess at the structure, which DFT may not use (4 atoms): 11 s on 4 vCPUs (Intel Xeon).", "r²SCAN single point, 6 runs: from 7 s (4 atoms, 4×4×4 k-mesh, spin-polarised) to 21 s (8 atoms, 108 k-points, spin-polarised, light settings) on 4 vCPUs, summing to 65 s.", "r²SCAN relaxation, 3 runs (4 atoms): from 16 s (12×12×12 k-mesh, 4 steps) to 33 s (7×7×7 k-mesh, spin-polarised, 3 steps) on 4 vCPUs, summing to 79 s.", "r²SCAN single point with band energies, 4 runs (4 atoms, 7×7×7 k-mesh): from 5 s (bands at 7 k-points) to 14 s (bands at 201 k-points) on 4 vCPUs (AMD EPYC), summing to 37 s.", "r²SCAN single point with density of states (4 atoms, 1,024 k-points): 11 s on 4 vCPUs (AMD EPYC).", "r²SCAN+SOC single point with density of states (4 atoms, 1,024 k-points): 10 s on 16 vCPUs (AMD EPYC).", "r²SCAN+SOC single point with band energies (4 atoms, 1,024 k-points, bands at 10 k-points): 5 s on 16 vCPUs (AMD EPYC).", "Together these used 18 vCPU-minutes."]}}